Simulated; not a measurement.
{"formula": "BiCdS2Br", "space_group": "C2/m", "property": "point defect", "of": {"defect": "interstitial H"}, "method": {"name": "r²SCAN supercell at one k-point, searched from several starting structures in PBEsol, corrected for its size, and set against HSE06's band edges", "program": "VASP 6.6.1, with our DFT code for the band edges and the permittivity, and pydefect 0.10.1 for the correction"}, "notes": ["Charges from +1 to −1 were calculated, in a supercell of 50 atoms whose images lie 9.7 Å apart. There, at one mean-value k-point, away from Γ, VASP relaxed eleven defect structures with PBEsol, and then, with r²SCAN, the best at each charge that the defect held. A relaxation stops, often at its first step in the second functional, once it is predicted to gain under 4 meV more in the first or 8 meV in the second, and that gain is counted. One that runs out of steps may have up to 50 meV left. The size correction (after Kumagai and Oba) uses a static permittivity of 15 to 53 by axis.", "Only its likeliest places were calculated, so a lower one may have been missed. Only the nearest neighbours are listed, so longer bonds may be left out. In such a compound of Bi, HSE06's gap may be too wide as well as too narrow, and the levels' depths err with it. The edges' error also passes into the formation energies of charged states, and of those with a shallow or localised carrier.", "The remaining notes are on the crystal's structure and ground state.", "Without spin–orbit coupling, the gap in r²SCAN of a compound of Pb, Bi or Po can be far wider than the real one, as it is in PbTe and Bi₂Te₃.", "With spin–orbit coupling a gap in r²SCAN is usually too narrow, so it needn't be nearer the real one than the gap without."], "values": {"host_band_gap_eV": 2.58, "stable_charges": [1, -1], "further_charges_may_be_stable": true, "transition_levels": [{"charges": "+1/-1", "above_valence_band_eV": 2.18, "below_conduction_band_eV": 0.4}], "formation_energy_with_fermi_level_at_valence_band_top_eV": {"+1": -0.28, "0": 1.95, "-1": 4.08}, "formation_energy_with_fermi_level_in_mid_gap_eV": 1.01, "growth_for_these_energies": {"favours_the_defect": "most", "chemical_potentials_from_elements_at_0_K_eV": {"H": -0.71}, "in_equilibrium_with": ["H₂ gas at 1000 K and 1 bar"]}, "capture_of_a_carrier": {"charge_before": -1, "captures": "hole", "zero_phonon_line_eV": 2.13, "relaxation_energy_eV": 0.9, "mean_phonon_energy_meV": 26, "huang_rhys_factor": null, "classical_barrier_to_nonradiative_capture_eV": 0.42, "emission_peak_if_radiative_eV": 1.23, "emission_width_at_300_K_eV": 0.53}}, "structure": {"cell": {"a": 13.073, "b": 4.03, "c": 9.656, "beta": 91.58}, "sites": [["Bi", "4i", 0.283, 0, 0.1941], ["Cd", "2a", 0, 0, 0], ["Cd", "2c", 0, 0, 0.5], ["S", "4i", 0.0812, 0, 0.7564], ["S", "4i", 0.3563, 0, 0.9464], ["Br", "4i", 0.3625, 0, 0.57]], "relaxed_in": "r²SCAN", "starting_structure": "a measured one from the Crystallography Open Database"}, "ground_state": {"method": "r²SCAN", "program": "our DFT code", "energy_above_hull_meV_per_atom": 0, "magnetic_order": "none"}, "notes_on_the_results": {"notes": ["Aligned by the mean electrostatic potential, HSE06's valence-band top lies 0.36 eV below r²SCAN's, and its conduction-band bottom 0.09 eV above r²SCAN's, whose gap is 2.13 eV with the supercell's settings. These values leave out spin–orbit coupling, which narrows the ground state's gap by 0.43 eV. Unless it is said below, a deep level stays put while those edges move, so its depth changes by that edge's shift.", "The level (+1/−1) takes more than one electron at once, but there the charge 0 lies 0.05 eV higher, so near that a negative U isn't shown.", "At a charge of +1, it has 1 S at 1.36 Å. At a charge of −1, it has 1 S at 1.37 Å, and one S atom has moved 0.9 Å towards it.", "At a charge of −1 the defect can capture a hole from the valence-band top, which frees 2.13 eV. The atoms then move, by 13.4 amu^½ Å in mass-weighted distance, and give 0.90 eV to phonons, so the emission peaks at 1.23 eV. Of that relaxation, 0.13 eV is the correction for the cell's size, mostly for the ions' polarisation beyond it. The motion and its forces are only those within the cell. By the forces that set off that motion, the phonons' mean energy is 26 meV, and so the Huang–Rhys factor is 35. That makes the band 0.36 eV wide at half its height in the cold, and 0.53 eV at 300 K. The two states' parabolas cross 0.42 eV up, which is the classical barrier to capture without light. Any error in HSE06's gap passes into these energies. This capture is at the level (0/−1), 2.13 eV above the valence-band top and 0.45 eV below the conduction-band bottom. That isn't among the levels above, since the state at a charge of 0 misses being stable by 0.05 eV where it comes nearest. In that state, with one unpaired electron and 65% of the atoms' spin on one Bi, it has 1 S at 1.38 Å. Stiff modes rule the phonons' mean energy, and far softer ones the atoms' motion, so that Huang–Rhys factor can't be trusted. In our tests in GaN, this method's emission peaks were 0.15 to 0.9 eV too low.", "In r²SCAN the lowest state at a charge of −1 came from the proton's own structure, and lies 0.19 eV below the best from the other starting structures. From +1 to that state the H stays bonded to S, and one Bi–S bond lengthens from 2.61 to 3.28 Å.", "H is bonded at −1 as it is at +1, so it isn't a hydride there, and the two electrons are on the host.", "H₂ is taken as no richer than at 1000 K and 1 bar, and all else is at 0 K. Steam and hydrogen's other gaseous compounds are counted only as solids at 0 K, so in a crystal that hydrogen reduces easily the true formation energy is higher. With the Fermi level less than 0.28 eV above the valence-band top its energy is below zero, so it would form until it had pushed the Fermi level back."], "on_the_method": {"known_error": "This sort of defect wasn't checked systematically, but donors' levels deeper than 0.1 eV were 0.4 eV from measured ones on average, and anion vacancies' 0.6 eV; formation energies were 0.5 eV off for Schottky and Frenkel pairs, nearly all in halides, and a like calculation of neutral oxygen vacancies was 0.8 eV off."}}, "run_times": {"this_property": ["Our DFT code, r²SCAN single point, 2 runs (10 atoms): 8 s (40 k-points) and 15 s (162 k-points) on 4 vCPUs (AMD EPYC).", "Our DFT code, HSE06 single point with band energies (10 atoms, 48 k-points, bands at 1 k-point): 42 s on 16 vCPUs (AMD EPYC).", "Our DFT code, r²SCAN single point with band energies (10 atoms, 96 k-points, bands at 4 k-points): 19 s on 4 vCPUs (Intel Xeon).", "Our DFT code, r²SCAN DFPT Γ-point phonons, permittivity and Born charges with their ground state (10 atoms, 60 k-points, further k-points of its own for the field's response): 53 s on 16 vCPUs (AMD EPYC).", "pydefect, finite-size charge corrections, 13 runs: 2 to 4 s each on 4 vCPUs, summing to 33 s.", "Its runs, timed or not, include those on the perfect crystal, and any on an element, but not those behind its hull of competing phases."]}}